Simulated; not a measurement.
{"formula": "Nb4CoP", "space_group": "P4/mcc", "property": "electric field gradients and quadrupole couplings", "method": {"name": "r²SCAN", "program": "dft", "known_error": "In our tests on 74 crystals, 83 quadrupole couplings of various elements lay typically 10% from the measured ones, and within 25% four times in five, though small ones can be far off."}, "notes": ["The gradients are for atoms at rest. Vzz is the tensor's principal value of largest size. A coupling is the size of eQVzz/h, for the isotope's tabulated quadrupole moment Q (Stone, IAEA, INDC(NDS)-0833, 2021).", "The remaining notes are on the crystal's structure and ground state.", "r²SCAN puts the magnetic metals Cr, Fe and Co too low in energy beside many of their compounds, so one that has been made can seem unstable, most of all where that element is among its competing phases."], "caution": "Some of these results are doubtful; see the notes after them.", "values": {"sites": {"Nb": {"Vzz_1e21_V_per_m2": 4.09, "asymmetry": 0.71, "Vzz_axis": "at right angles to c", "isotope": "93Nb", "quadrupole_coupling_size_MHz": 31.6, "highest_NQR_line_MHz": 5.05}, "Co": {"Vzz_1e21_V_per_m2": 1.39, "asymmetry": 0.0, "isotope": "59Co", "quadrupole_coupling_size_MHz": 14.1, "highest_NQR_line_MHz": 3.02}, "P": {"Vzz_1e21_V_per_m2": 7.78, "asymmetry": 0.0}}}, "structure": {"cell": {"a": 6.122, "c": 4.998}, "sites": [["Nb", "8m", 0.1576, 0.3339, 0], ["Co", "2a", 0, 0, 0.25], ["P", "2c", 0.5, 0.5, 0.25]], "relaxed_in": "r²SCAN", "starting_structure": "a measured one from the Crystallography Open Database"}, "ground_state": {"method": "r²SCAN", "program": "dft", "energy_above_hull_meV_per_atom": 74, "magnetic_order": "none"}, "notes_on_the_results": {"notes": ["By Löwdin's projections, Nb's d orbitals hold 4.35 electrons, and dxy + dx²−y² − (dxz + dyz)/2 − dz² is +0.02, with z along the axis of Vzz. These counts move charge from anions to cations, so they compare only between sites with like neighbours, and to about 0.03 electron. A positive imbalance makes Vzz more positive, but uneven p orbitals, which aren't counted, often outweigh it.", "At Co and P, a coarser mesh of k-points may change the gradient by up to a quarter, or by 0.04 × 10²¹ V/m² where it is small."]}, "run_times": {"this_property": ["r²SCAN single point with electric field gradients (12 atoms, 1,008 k-points): 9 s on 16 vCPUs (AMD EPYC).", "r²SCAN single point with electric field gradients (12 atoms, 448 k-points): 14 s on 4 vCPUs (AMD EPYC).", "r²SCAN single point (12 atoms, 448 k-points): 23 s on 4 vCPUs (AMD EPYC).", "Together these used 4.9 vCPU-minutes."]}}